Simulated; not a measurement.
{"formula": "AmI2·2H2O", "space_group": "C2/c", "property": "magnetic ground state among collinear orders", "method": {"name": "r²SCAN", "program": "dft", "known_error": "On compounds of Ce, Yb and the actinides in our tests, it told rightly whether a magnet has a net moment or is an antiferromagnet in 29 of 41, and gave moments to 30 of 43 that have no magnetic order."}, "notes": ["The moments are spins alone, and a site's is that within a sphere whose radius is about 0.4 of its atom's shortest bond.", "The values with spin–orbit coupling rest on a further run, with no atom moved and the spins started along c. All the others leave it out.", "Nearly all the compounds of Am from which the hull is built are copies of like elements' compounds, so a missing competing phase is likelier than usual.", "A partly filled 5f shell has several states in r²SCAN, and a calculation can end in one that is up to 0.1 eV per atom above the lowest, with another gap and another ranking of the magnetic orders. In our tests against measurement, r²SCAN bound trivalent americium too weakly, by about 0.8 eV for each Am atom, and tetravalent by 0.4. So it can make americium divalent where it really isn't.", "The moments on americium are the spins alone, without the orbital moment. In trivalent americium, the usual kind, the orbital moment cancels the spin, so americium may really have no moment.", "r²SCAN puts the filled 5f levels of americium too high and the empty ones too low, so the real gap may be much wider than r²SCAN's, as it was by 1.5 to 2 eV in our tests of three dioxides.", "With spin–orbit coupling a gap in r²SCAN is usually too narrow, so it needn't be nearer the real one than the gap without."], "caution": "Some of these results are doubtful; see the notes after them.", "values": {"magnetic_order": "ferromagnetic", "kind_of_order_is_decided_in_this_method": false, "net_moment_μB_per_formula_unit": 7.0, "magnetisation_T": 0.51, "site_moments_μB": {"Am": 6.49}, "with_spin_orbit": {"sizes_of_spin_moments_μB": {"Am": 6.32}, "net_spin_moment_μB_per_formula_unit": 6.87}, "without_it_on_the_same_k_points": {"sizes_of_spin_moments_μB": {"Am": 6.49}, "net_spin_moment_μB_per_formula_unit": 7.0}, "list_of_orders": [{"order": "parallel spins", "energy_meV_per_magnetic_atom": 0}, {"order": "spins opposed in all of the Am–Am pairs at 4.47 Å, none at 6.33 Å and half at 7.47 Å", "energy_meV_per_magnetic_atom": 0.1}, {"order": "spins opposed in half of the Am–Am pairs at 4.47 Å, none at 6.33 Å and 1/4 at 7.47 Å", "energy_meV_per_magnetic_atom": 0.1}, {"order": "spins opposed in all of the Am–Am pairs at 4.47 Å, half at 6.33 Å and 3/4 at 7.47 Å", "energy_meV_per_magnetic_atom": 1.5}, {"order": "spins opposed in all of the Am–Am pairs at 4.47 Å, all at 6.33 Å and none at 7.47 Å", "energy_meV_per_magnetic_atom": 2.9}]}, "structure": {"cell": {"a": 10.215, "b": 7.478, "c": 8.452, "beta": 98.85}, "sites": [["Am", "4e", 0, 0.0981, 0.25], ["O", "8f", 0.0155, 0.1957, 0.9444], ["H", "8f", 0.0641, 0.2647, 0.5939], ["H", "8f", 0.0877, 0.2793, 0.9341], ["I", "8f", 0.2009, 0.4578, 0.3159]], "relaxed_in": "r²SCAN", "starting_structure": "a guess, made by putting other elements into another crystal's structure, with its cell estimated from like compounds, by learned potentials and a fit to DFT's volumes"}, "ground_state": {"method": "r²SCAN", "program": "dft", "energy_above_hull_meV_per_atom": 17}, "notes_on_the_results": {"notes": ["By their coarse meshes of k-points, the list's energies can be several meV off.", "The magnetic order is undecided, since the lowest states are too close to rank with confidence. One of them has opposed spins and no net moment, and the values are for another. The pairs that I bridges at over 140° are Am–I–Am at 6.33 Å (140°).", "This is the lowest state found from 11 collinear starts. The list's distances and energies, per Am, are from rougher runs with fewer k-points, on the structure relaxed from parallel spins. With the full k-points, and relaxed only where that promised a gain, the best other state lies 0.1 meV per Am higher. The gap depends on the order: in r²SCAN and on the same k-points, another state, with opposed spins and no net moment, has a gap that is 0.21 eV wider. The list leaves out further states, from +1.6 up."]}}